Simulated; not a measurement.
{"formula": "K2PbPuCl8", "space_group": "Pmmm", "property": "band gap", "method": {"name": "HSE06, without phonons or spin–orbit coupling", "program": "dft", "known_error": "We have no test on such magnets, and in our tests on four magnetic dioxides of actinides HSE06 missed the measured gap by 0.3 eV on average."}, "notes": ["The least direct gap is taken within one spin.", "Spin–orbit coupling, which is left out, splits a partly filled f shell, and may change this gap markedly.", "Coordinates of k are in the reciprocal axes of the conventional cell.", "The remaining notes are on the crystal's structure and ground state.", "A partly filled 5f shell has several states in r²SCAN, and a calculation can end in one that is up to 0.1 eV per atom above the lowest, with another gap and another ranking of the magnetic orders.", "r²SCAN puts the filled 5f levels of plutonium too high and the empty ones too low, so the real gap may be much wider than r²SCAN's, as it was by 1.5 to 2 eV in our tests of three dioxides.", "r²SCAN+rVV10 can choose the wrong magnetic order, or give one to a crystal that really has none."], "caution": "The crystal's structure or ground state is in some doubt; see the notes after the results.", "structure": {"cell": {"a": 4.78, "b": 7.32, "c": 9.609}, "sites": [["K", "2q", 0, 0, 0.2478], ["Pb", "1f", 0.5, 0.5, 0], ["Pu", "1h", 0.5, 0.5, 0.5], ["Cl", "2m", 0, 0.2633, 0], ["Cl", "2n", 0, 0.291, 0.5], ["Cl", "4v", 0.5, 0.2741, 0.2786]], "relaxed_in": "r²SCAN+rVV10", "starting_structure": "a calculated one from the Alexandria database"}, "values": {"band_gap_eV": 1.33, "gap_type": "indirect, but nearly direct", "valence_top_at": "zone-boundary point k = (0.5, 0.5, 0.5)", "conduction_bottom_at": "zone-boundary point k = (0.5, 0, 0)", "least_direct_gap_eV": 1.35, "least_direct_gap_at": "zone-boundary point k = (0.5, 0.5, 0.5)", "band_gap_with_spin_orbit_eV": null}, "ground_state": {"method": "r²SCAN+rVV10", "program": "dft", "energy_above_hull_meV_per_atom": 56, "band_gap_eV": 0.52, "band_gap_with_spin_orbit_eV": 0.6, "magnetic_order": "ferromagnetic", "kind_of_order_is_decided_in_this_method": false}, "notes_on_the_results": {"notes": ["Both edges belong to the majority spin.", "HSE06 with spin–orbit coupling isn't set up here for magnets. The change that the coupling makes in r²SCAN+rVV10 would leave a gap of 1.42 eV, but what it does to this partly filled shell there needn't hold in HSE06.", "The remaining notes are on the crystal's structure and ground state.", "The crystal's relaxation moved far from the starting structure.", "The crystal's relaxation began in space group P2/m with 12 atoms in the primitive cell, and ended within 0.03 Å of the higher symmetry of space group Pmmm.", "The ground state's moments on plutonium are the spins alone, without the orbital moments that spin–orbit coupling brings. The real moments on plutonium, and their order, may be quite different, or they may vanish.", "The magnetic order is undecided, since the lowest states are too close to rank with confidence."]}, "run_times": {"this_property": ["HSE06 single point with band energies, 2 runs (12 atoms, 24 k-points, bands at 4 k-points, spin-polarised): 4.8 to 5.4 min each on 16 vCPUs (Intel Xeon).", "PBEsol+U single point, 2 runs (12 atoms, 12 k-points, spin-polarised): 30 to 42 s each on 4 vCPUs (Intel Xeon).", "PBEsol+U search for the lowest filling of the orbitals (12 atoms, 12 k-points, spin-polarised, light settings): 2.3 min on 4 vCPUs (Intel Xeon).", "Together these used 3.0 vCPU-hours."]}}